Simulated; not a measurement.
{"formula": "FrPuO4", "space_group": "P4/mmm", "property": "band gap", "method": {"name": "HSE06, without phonons or spin–orbit coupling", "program": "dft", "known_error": "We have no test on such magnets, and in our tests on four magnetic dioxides of actinides HSE06 missed the measured gap by 0.3 eV on average."}, "notes": ["Whether the gap is direct is judged in the zone of the magnetic cell, which is twice as large as the crystal's primitive cell and folds its bands.", "HSE06 with spin–orbit coupling isn't set up here for magnets.", "Spin–orbit coupling, which is left out, splits a partly filled f shell, and may change this gap markedly.", "The remaining notes are on the crystal's structure and ground state.", "Nearly all the compounds of Fr from which the hull is built are copies of like elements' compounds, so a missing competing phase is likelier than usual.", "A partly filled 5f shell has several states in r²SCAN, and a calculation can end in one that is up to 0.1 eV per atom above the lowest, with another gap and another ranking of the magnetic orders.", "r²SCAN puts the filled 5f levels of plutonium too high and the empty ones too low, so the real gap may be much wider than r²SCAN's, as it was by 1.5 to 2 eV in our tests of three dioxides.", "The ground state's two gaps alone don't show whether spin–orbit coupling has inverted the bands.", "r²SCAN can choose the wrong magnetic order, or give one to a crystal that really has none."], "caution": "The crystal's structure or ground state is in some doubt; see the notes after the results.", "values": {"band_gap_eV": 2.29, "gap_type": "direct", "least_direct_gap_eV": 2.29, "band_gap_with_spin_orbit_eV": null}, "structure": {"cell": {"a": 4.2, "c": 6.462}, "sites": [["Fr", "1a", 0, 0, 0], ["Pu", "1d", 0.5, 0.5, 0.5], ["O", "2e", 0, 0.5, 0.5], ["O", "2h", 0.5, 0.5, 0.2205]], "relaxed_in": "r²SCAN", "starting_structure": "a guess, made by putting other elements into another crystal's structure, with its cell estimated from like compounds, by learned potentials and a fit to DFT's volumes"}, "ground_state": {"method": "r²SCAN", "program": "dft", "energy_above_hull_meV_per_atom": 0, "band_gap_eV": 1.01, "band_gap_with_spin_orbit_eV": 0.38, "magnetic_order": "antiferromagnetic"}, "notes_on_the_results": {"notes": ["The remaining notes are on the crystal's structure and ground state.", "The ground state's moments on plutonium are the spins alone, without the orbital moments that spin–orbit coupling brings. The real moments on plutonium, and their order, may be quite different, or they may vanish."]}, "run_times": {"this_property": ["HSE06 single point with band energies, 2 runs (12 atoms, 32 k-points, bands at 1 k-point, spin-polarised): 2.5 to 3.1 min each on 16 vCPUs (Intel Xeon).", "PBEsol+U single point, 2 runs (12 atoms, 16 k-points, spin-polarised): 7 s each on 4 vCPUs.", "PBEsol+U search for the lowest filling of the orbitals (12 atoms, 16 k-points, spin-polarised, light settings): 7 s on 4 vCPUs (AMD EPYC).", "Together these used 90 vCPU-minutes."]}}